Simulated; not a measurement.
{"step": "BCl3* → BCl2* + Cl*", "face": "Ni(111)", "about": "Part of a network of reactions for the thermal atomic layer deposition of Ni on itself. The slab was cut from the crystal at rev-vdW-DF2's lattice (a = 3.497 Å), and is 6.1 Å thick, with its lowest 50% of atoms held. It's a magnet in rev-vdW-DF2, with up to 0.7 μB on an atom, and the learned potentials that proposed its structures take no spin. In rev-vdW-DF2's tests of this slab with Cl, CO and an adatom, a finer k-mesh than the energies' moved an energy of adsorption by up to 0.01 eV (0.8%), a wider cell (where the site was the same) by 0.007 eV (0.4%), and more held layers by 0.01 eV (0.6%), where the percentages are of those energies' mean size. r²SCAN+rVV10 makes the clean slab a stronger magnet than rev-vdW-DF2 does (0.81 μB an atom against 0.65), and can stand apart on it: counted from CH₄ and H₂, it puts a C atom 0.48 eV higher, against at most 0.13 on the pure metals without spin.", "method": "Plane-wave PAW DFT in our DFT code. rev-vdW-DF2 made the structures and vibrations, from starts that learned potentials proposed, and r²SCAN+rVV10, optB88-vdW and RPBE are single points on those structures. optB88-vdW is close kin to rev-vdW-DF2, so their agreement shows little, and RPBE has no dispersion, so it binds large fragments too weakly. A star marks what is adsorbed. Each fragment is alone in its cell on a clean face, where a film that grows is crowded and rough. Energies are electronic, with no zero-point energy unless they say so. The slab is Ni64, with its lowest 32 atoms held, in a cell of 0.85 nm² by 22.5 Å, with a dipole correction. Its k-mesh is 2×2 shifted for structures and 3×3 shifted for energies, which are extrapolated from a Gaussian smearing of 0.2 eV. Each energy had a search for lower electronic states. rev-vdW-DF2's also tested for a magnet, and the other methods have spin only where it found one. Wavenumbers are with the slab held still, so by the reduced mass the stretch of a bond to one of its atoms is too low, by up to about half where that atom is much the lighter. Reactants and products are each at their lowest found, and apart, from runs that aren't among those timed here. Free molecules and solids were relaxed in rev-vdW-DF2 too, in cells and meshes of their own, and each method has one cutoff for them and the slab. Atoms count as bonded within 1.22 times the sum of their covalent radii plus 0.1 Å, and hollows of different stacking aren't told apart.", "search": "The learned potential PET-MAD began 18 scans and 40 guesses with the bonds half made, and refined the lowest, which it also tried at 24 other places. Another learned potential climbed from 32 copies of the lowest tops. DFT tried 2 of the lowest paths, and a lower one may exist. Moves between sites and conformers are taken to be faster than the step. One calculator jumped between all these structures, which is the likely cause of any warning on its trajectory's energy.", "known_errors": ["Against 15 barriers of small molecules on Ru, Rh, Ir and NiAl, derived from measurements (three are those of functionals that match molecular beams, one of them RPBE), the mean absolute error was 0.41 eV (46% of the mean size) in rev-vdW-DF2, 0.50 (55%) in r²SCAN+rVV10, 0.35 (39%) in optB88-vdW and 0.16 (18%) in RPBE. On average rev-vdW-DF2 put the 7 from the gas 0.56 eV (77%) too low, the 5 splittings on the surface 0.29 eV (31%) too low and the 3 recombinations 0.28 eV (22%) too high. In rev-vdW-DF2, 29 differences between them of over 0.2 eV (0.87 on average) were 58% off, and 86% had the right sign. So rev-vdW-DF2 missed our pass mark (0.2 eV and 25%, with differences under 50% off and 85% right in sign). RPBE met it. Trends between faces are barely tested. No measured case had a halogen, a precursor or a large ligand, or was on Mo or a silicide.", "A random 162 steps were searched again on PET-MAD alone, about three times as hard and from another seed. In rev-vdW-DF2 its top was over 0.1 eV lower (about 14% of a typical barrier) in 24, and that much higher in 11. Only 10 of the lower ones were converged saddles that lead to the products, and those were at most 0.5 eV lower.", "As a test of the program alone, VASP made r²SCAN+rVV10 single points on the same structures for 1099 steps of smaller fragments without spin. Its barriers differed from our DFT code's by a mean 0.004 eV (0.6% of their mean size), and by at most 0.03."], "outcome": "The top is a saddle that was converged on DFT's forces, with a negative curvature along its mode. DFT relaxations from its two sides gave the structures before and after it. Those could stop at 0.05 eV/Å, so either may be a shelf and no true minimum.", "top_above_the_reactants_eV": {"rev-vdW-DF2": 0.07, "r²SCAN+rVV10": 0.05, "optB88-vdW": 0.07, "RPBE": 0.09, "range": "0.04 eV, of values near zero (0.02 eV without RPBE)"}, "top_above_the_free_molecule_eV": {"rev-vdW-DF2": -1.08, "r²SCAN+rVV10": -1.49, "optB88-vdW": -1.02, "RPBE": 0.26, "range": "1.75 eV, 182% of their mean size (0.47 eV without RPBE)", "signs": "differ, but only by RPBE's"}, "reaction_energy_eV": {"rev-vdW-DF2": -0.71, "r²SCAN+rVV10": -0.77, "optB88-vdW": -0.73, "RPBE": -0.69, "range": "0.08 eV, 11% of their mean size (0.06 eV without RPBE)", "signs": "agree"}, "rates": {"about": "By transition-state theory, at kT/h over the highest in free energy of the top and the two sides, with no tunnelling, diffusion or count of equivalent paths. Where two fragments meet, a constant is per site, and is to be multiplied by both coverages. The adsorbate's atoms vibrate harmonically on a rigid slab, with imaginary modes and those under 50 cm⁻¹ raised to that, which understates the entropy of what is loosely bound.", "°C": [200, 300, 400], "forward": {"rev-vdW-DF2_zero_point_change_to_the_top_eV": -0.02, "rev-vdW-DF2_prefactor_over_the_top_at_300_°C_per_s": "3.7e+12", "log10_rate_constant_per_s": {"rev-vdW-DF2": [12.0, 12.1, 12.2], "r²SCAN+rVV10": [12.1, 12.2, 12.3], "optB88-vdW": [12.0, 12.1, 12.2], "RPBE": [11.7, 11.9, 12.0], "range": [0.4, 0.3, 0.3], "range_without_RPBE": [0.1, 0.1, 0.1]}}, "backward": {"rev-vdW-DF2_zero_point_change_to_the_top_eV": -0.01, "rev-vdW-DF2_prefactor_over_the_top_at_300_°C_per_s": "1.4e+12", "log10_rate_constant_per_s": {"rev-vdW-DF2": [4.0, 5.4, 6.4], "r²SCAN+rVV10": [3.4, 4.9, 6.0], "optB88-vdW": [3.7, 5.2, 6.2], "RPBE": [3.9, 5.3, 6.4], "range": [0.6, 0.5, 0.4], "range_without_RPBE": [0.6, 0.5, 0.4]}}, "from_the_gas": {"about": "Of an ideal gas that is trapped at every collision, and then either leaves or takes this step, on 15 sites a nm².", "collisions_per_site_and_s_at_10_Pa": [7500.0, 6800.0, 6300.0], "log10_chance_per_collision": {"rev-vdW-DF2": [0.0, 0.0, 0.0], "r²SCAN+rVV10": [0.0, 0.0, 0.0], "optB88-vdW": [0.0, 0.0, 0.0], "RPBE": [-6.7, -6.1, -5.6], "range": [6.7, 6.1, 5.6], "range_without_RPBE": [0.0, 0.0, 0.0]}}}, "in_rev-vdW-DF2": {"apart": {"BCl3*": "Cl to 1 Ni (×3); B to 3 Ni", "Cl*": "Cl to 3 Ni", "BCl2*": "Cl to 1 Ni (×2); B to 2 Ni"}, "along_the_path": {"before": {"eV_against_the_top_on_the_structures_mesh": -0.06, "parting_B2–Cl4_Å": 1.9, "bonded": "Cl to 1 Ni (×3); B to 3 Ni"}, "top": {"eV_against_the_top_on_the_structures_mesh": 0.0, "parting_B2–Cl4_Å": 2.15, "bonded": "Cl to 1 Ni (×3); B to 3 Ni"}, "after": {"eV_against_the_top_on_the_structures_mesh": -0.59, "parting_B2–Cl4_Å": 3.12, "bonded": "Cl to 1 Ni (×2); B to 3 Ni; Cl to 3 Ni"}}, "at_the_top": {"bonds_to_the_slab_Å": {"Cl1–Ni(s)": [2.37], "B2–Ni(s)": [2.02, 2.17, 2.18], "Cl3–Ni(s)": [2.37], "Cl4–Ni(s)": [2.24]}, "own_bonds_Å": {"Cl1–B2": 1.86, "B2–Cl3": 1.86, "B2–Cl4": 2.15}, "bader_charge_e": -0.54, "bader_charges_e": {"Cl1": -0.58, "B2": 1.07, "Cl3": -0.58, "Cl4": -0.45}, "work_function_eV": {"clean": 5.33, "with_it": 5.13}, "d_band_centre_of_the_bonded_atoms_when_clean_eV": -1.46, "moment_of_the_cell_μB": {"clean": 41.45, "with_it": 40.8}, "largest_move_of_a_slab_atom_Å": 0.12, "wavenumbers_cm-1": "147i 40 50 100 135 163 171 214 254 324 588 625", "structure_Å": "Cl1 0.00 0.00 2.46; B2 0.16 -1.67 1.66; Cl3 1.52 -2.66 2.47; Cl4 -1.65 -2.70 2.21; Ni(s) 0.29 -0.15 0.12; Ni(s) 1.55 -2.34 0.12; Ni(s) -0.95 -2.33 0.11"}}, "notes": ["In RPBE the reactant lies above the free molecule at this structure, so that method's rates here mean little.", "No barrier was sought between the gas and its adsorbed state."], "run_times": ["a search for a fragment's poses with the learned potential PET-MAD (68 atoms): 438 s on 16 vCPUs (Intel Xeon).", "a search for a step's saddles with the learned potential PET-MAD (68 atoms): 509 s on 16 vCPUs (Intel Xeon).", "rev-vdW-DF2 search for a saddle and its ends in our DFT code, with the learned potential PET-MAD choosing the steps (68 atoms): 1,074 s on 16 vCPUs (AMD EPYC).", "rev-vdW-DF2 relaxation of a slab in our DFT code (64 atoms): 78 s on 16 vCPUs (AMD EPYC).", "rev-vdW-DF2 single point on a slab in our DFT code, with a search for lower electronic states, 3 runs (64 to 68 atoms): 145 to 437 s each on 16 vCPUs (AMD EPYC, Intel Xeon).", "r²SCAN+rVV10 single point on a slab in our DFT code, with a search for lower electronic states, 2 runs (64 to 68 atoms): 550 to 562 s each on 16 vCPUs (AMD EPYC, Intel Xeon).", "optB88-vdW single point on a slab in our DFT code, with a search for lower electronic states, 2 runs (64 to 68 atoms): 158 to 539 s each on 16 vCPUs (AMD EPYC, Intel Xeon).", "RPBE single point on a slab in our DFT code, with a search for lower electronic states, 2 runs (64 to 68 atoms): 280 to 316 s each on 16 vCPUs (Intel Xeon).", "searches for saddles and their ends with a learned potential, and not DFT (68 atoms): 14 s on one shared H100.", "rev-vdW-DF2 force constants of an adsorbate by finite differences in our DFT code (68 atoms): 1,375 s on 16 vCPUs (Intel Xeon)."]}